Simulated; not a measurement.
{"material": "amorphous SiO₂/largely crystalline HfO₂ with an oxide layer of Mg", "family": "dipole layers between amorphous silica and largely crystalline hafnia", "design": {"dopant": "Mg", "codopant": null, "share": 50}, "added_cations_1e14_per_cm2": {"Mg": 7.26}, "method": "Learned potentials made this structure. NEP89 quenched the two films, and PET-MAD relaxed them, and then, with every mass set to 25 u, melted the middle of the stack at 5000 K, held it at 3200 K for 4.5 ps, cooled it to 1400 K in 9 ps and then to 100 K, and relaxed it. r²SCAN at 500 eV (PAW, Γ point, dipole correction) then relaxed it for up to 12 steps, towards 0.12 eV/Å. Atoms tagged 0 stayed where the potentials put them, and those tagged 2 moved as one body. A threshold shift is the vacuum step of a blank, which is the same stack with a layer of HfO₂, less this stack's.", "check_against_measurements": "This method missed its check: for six elements, differences between mean shifts were 0.32 V off, where 0.25 was allowed and predicting no change gives 0.44. That supports a large change's direction, and not its size. The other quantities are unchecked.", "limits": "There is no silicon channel, gate metal or fixed charge, and the layer was put at the interface by hand. The potentials have no explicit long-range electrostatics. PET-MAD's energies favour large dipoles more than r²SCAN's do, so it probably exaggerates differences between layers. The slab's free faces can set its gap.", "note": "This is one small glass. Its step scatters by about 0.8 V from glass to glass, so only the mean of many is a prediction. A state's shares are as the DFT code divides it among the atoms, and another division would give other shares.", "caution": "Some of these results are doubtful; see the notes after them.", "zero_of_the_shifts": "The blank only adds HfO₂ to HfO₂, which should shift nothing, yet its vacuum step lies 0.26 ± 0.05 V from that of the stack with no layer, for an unknown cause. So the zero of these shifts is unsure by about that much, and those from the blank were mostly more negative than the measured ones.", "threshold_shift_of_all_cells_V": {"mean": -0.404, "standard_error": 0.085, "cells": 128, "mean_from_the_stack_with_no_layer": -0.139}, "r2SCAN": {"vacuum_step_hafnia_less_silica_eV": -1.372, "slab_gap_eV": 3.991, "highest_filled_state_shares": {"Si": 0.04, "O": 0.95, "Hf": 0.0, "Mg": 0.01}, "lowest_empty_state_shares": {"Si": 0.01, "O": 0.38, "Hf": 0.61, "Mg": 0.0}, "threshold_shift_V": -0.244, "largest_force_left_eV_per_angstrom": 0.081, "dopants": {"Mg": {"effective_coordination_number": 4.02, "oxygen_bond_angstrom": 2.007, "share_of_its_oxygens_on_Si": 0.83, "share_of_its_oxygens_on_Hf": 0.46}}, "Si_O_Si_bridges": 35, "oxygens_on_one_Si": 27, "O_O_bonds": 0}, "structure_from_the_learned_potentials": {"cell_angstrom": [10.5, 10.5, 28.0], "elements": "Si O Si O O O O O O Si O O O O Si Si O Si O Si O O O O Si O Si Si O O Si O O Si Si Si O O O Si O Si O O O Si Si Si Si O O O O O O O O O O O Si Si O O Si O O Si O O O O Hf O O O O O O O O O O O Hf Hf Hf O Hf O O O O O Hf Hf O O Hf O Hf O O O Hf O O O O Hf Hf O O Hf O O O O Hf Hf O O Hf Hf O O Hf O O Hf O O O Hf Hf O O O Hf O Hf O Hf O O Mg Mg O Mg Mg Mg O Mg O Mg Mg O O O O", "tags": "1110101011001010111000011000011000001001101011011110011011100010000111001111212221121112122211122121222212112221222121112112111221111221122122221111111111111111", "positions_angstrom": [[7.108, 4.692, 11.876], [0.918, 0.972, 12.639], [1.188, 7.53, 10.534], [9.895, 1.526, 6.204], [0.125, 6.294, 11.584], [2.95, 8.216, 5.482], [10.235, 0.829, 10.081], [3.954, 6.67, 8.906], [8.494, 5.13, 12.785], [1.72, 2.297, 12.262], [7.539, 0.433, 5.435], [5.524, 9.154, 5.407], [7.421, 0.279, 14.905], [8.316, 4.594, 7.847], [9.871, 2.321, 15.848], [4.426, 3.384, 8.73], [5.533, 0.84, 13.118], [7.133, 4.934, 8.903], [3.135, 2.207, 13.074], [0.412, 2.685, 6.747], [1.203, 8.597, 7.393], [1.874, 0.763, 8.371], [1.94, 2.366, 6.33], [8.308, 7.705, 11.986], [2.305, 8.483, 13.12], [10.326, 4.081, 6.182], [7.068, 9.426, 5.877], [8.041, 10.284, 8.476], [0.317, 2.795, 8.376], [5.04, 8.595, 10.261], [4.383, 10.196, 16.786], [9.375, 7.399, 7.427], [2.1, 6.208, 6.976], [9.219, 7.242, 5.81], [4.06, 9.236, 6.136], [2.875, 1.327, 7.181], [1.243, 3.838, 12.56], [3.12, 4.274, 8.401], [8.546, 5.795, 5.485], [9.316, 6.565, 12.51], [6.582, 3.327, 12.611], [1.636, 7.568, 6.203], [9.227, 10.021, 13.04], [5.764, 4.244, 8.376], [7.057, 6.55, 9.14], [4.511, 4.327, 15.334], [8.265, 1.59, 6.312], [3.924, 8.262, 9.152], [4.932, 9.875, 13.602], [1.181, 8.55, 11.887], [7.613, 4.34, 10.37], [0.289, 7.352, 5.277], [3.415, 0.221, 6.137], [10.384, 8.097, 9.749], [2.445, 8.412, 9.822], [9.588, 9.929, 8.141], [6.187, 6.029, 11.812], [4.528, 3.009, 10.274], [8.774, 2.964, 14.779], [7.849, 1.303, 7.891], [10.303, 8.498, 8.19], [2.657, 5.803, 8.451], [1.579, 6.006, 9.712], [7.112, 9.356, 7.509], [8.732, 4.411, 6.303], [4.313, 8.902, 7.688], [8.168, 8.371, 5.276], [0.875, 1.612, 9.369], [3.545, 9.512, 12.82], [7.67, 9.692, 9.94], [4.19, 2.051, 7.827], [7.878, 3.098, 5.811], [6.082, 1.743, 18.644], [3.819, 8.954, 17.692], [4.45, 6.065, 18.968], [2.918, 3.908, 15.612], [0.853, 4.399, 22.724], [7.291, 8.324, 15.911], [4.355, 4.4, 22.724], [0.854, 9.648, 22.724], [9.606, 1.99, 20.714], [3.276, 0.958, 16.771], [9.439, 7.011, 14.105], [7.854, 9.647, 22.723], [9.086, 5.153, 15.227], [6.868, 7.926, 10.499], [6.255, 4.938, 17.951], [4.356, 9.648, 22.724], [6.856, 2.034, 14.263], [6.105, 9.965, 20.904], [6.103, 1.992, 20.714], [9.606, 9.965, 20.903], [10.094, 3.514, 16.985], [4.3, 0.882, 19.175], [2.588, 1.87, 18.576], [2.604, 8.498, 22.295], [4.351, 7.208, 22.662], [4.381, 4.973, 13.858], [9.606, 3.248, 22.296], [9.594, 9.369, 15.568], [4.355, 5.833, 21.194], [7.857, 4.398, 22.724], [7.857, 7.206, 22.664], [4.356, 1.958, 22.671], [3.036, 7.29, 18.499], [2.604, 4.717, 20.906], [7.569, 5.018, 16.368], [5.07, 3.318, 18.154], [9.606, 4.712, 20.902], [6.105, 3.248, 22.297], [9.606, 8.497, 22.295], [7.621, 3.251, 18.533], [0.855, 7.206, 22.668], [4.356, 0.586, 21.198], [2.599, 7.244, 20.71], [4.523, 9.881, 15.182], [0.856, 1.957, 22.67], [5.038, 5.382, 16.403], [8.047, 9.812, 16.897], [9.32, 2.186, 18.653], [2.607, 1.995, 20.716], [9.096, 1.253, 16.818], [9.463, 6.941, 18.605], [2.605, 3.25, 22.299], [0.77, 1.152, 18.967], [2.228, 6.75, 16.766], [8.035, 8.901, 14.078], [6.106, 4.715, 20.906], [6.106, 7.241, 20.712], [1.327, 4.974, 16.911], [7.803, 5.962, 19.032], [0.92, 6.2, 18.969], [7.942, 0.724, 19.029], [7.856, 0.583, 21.197], [0.854, 5.835, 21.194], [9.983, 6.34, 16.716], [5.411, 2.915, 15.255], [7.855, 1.956, 22.666], [0.856, 0.585, 21.197], [2.077, 3.668, 18.191], [7.857, 5.832, 21.195], [9.608, 7.24, 20.712], [6.105, 8.498, 22.294], [2.606, 9.969, 20.907], [1.497, 8.92, 14.434], [10.342, 10.185, 11.527], [2.281, 5.008, 13.802], [0.712, 1.686, 15.274], [0.349, 7.801, 15.565], [4.862, 6.698, 13.1], [0.86, 4.488, 10.793], [5.983, 8.643, 13.267], [4.78, 2.412, 12.017], [1.669, 2.501, 10.558], [0.221, 10.49, 14.279], [2.7, 1.97, 15.088], [2.87, 6.964, 13.109], [9.071, 8.761, 18.23], [5.92, 0.188, 17.241], [0.631, 4.98, 14.982]]}, "structure_after_r2SCAN": {"cell_angstrom": [10.5, 10.5, 28.0], "elements": "Si O Si O O O O O O Si O O O O Si Si O Si O Si O O O O Si O Si Si O O Si O O Si Si Si O O O Si O Si O O O Si Si Si Si O O O O O O O O O O O Si Si O O Si O O Si O O O O Hf O O O O O O O O O O O Hf Hf Hf O Hf O O O O O Hf Hf O O Hf O Hf O O O Hf O O O O Hf Hf O O Hf O O O O Hf Hf O O Hf Hf O O Hf O O Hf O O O Hf Hf O O O Hf O Hf O Hf O O Mg Mg O Mg Mg Mg O Mg O Mg Mg O O O O", "tags": "1110101011001010111000011000011000001001101011011110011011100010000111001111212221121112122211122121222212112221222121112112111221111221122122221111111111111111", "positions_angstrom": [[7.159, 4.744, 11.846], [0.985, 0.968, 12.558], [1.201, 7.531, 10.535], [9.895, 1.526, 6.204], [0.175, 6.323, 11.578], [2.95, 8.216, 5.482], [10.221, 0.864, 10.067], [3.954, 6.67, 8.906], [8.544, 5.18, 12.739], [1.767, 2.31, 12.207], [7.539, 0.433, 5.435], [5.524, 9.154, 5.407], [7.508, 0.375, 14.862], [8.316, 4.594, 7.847], [9.964, 2.405, 15.738], [4.426, 3.384, 8.73], [5.609, 0.893, 13.053], [7.13, 4.948, 8.887], [3.179, 2.253, 13.031], [0.412, 2.685, 6.747], [1.203, 8.597, 7.393], [1.874, 0.763, 8.371], [1.94, 2.366, 6.33], [8.365, 7.752, 11.939], [2.36, 8.548, 13.062], [10.326, 4.081, 6.182], [7.068, 9.426, 5.877], [8.041, 10.284, 8.476], [0.317, 2.795, 8.376], [5.051, 8.596, 10.254], [4.479, 10.366, 16.724], [9.375, 7.399, 7.427], [2.1, 6.208, 6.976], [9.219, 7.242, 5.81], [4.06, 9.236, 6.136], [2.875, 1.327, 7.181], [1.269, 3.848, 12.499], [3.12, 4.274, 8.401], [8.546, 5.795, 5.485], [9.359, 6.617, 12.486], [6.624, 3.39, 12.57], [1.636, 7.568, 6.203], [9.243, 10.098, 13.001], [5.764, 4.244, 8.376], [7.04, 6.566, 9.114], [4.601, 4.417, 15.262], [8.265, 1.59, 6.312], [3.932, 8.26, 9.149], [4.981, 9.949, 13.547], [1.198, 8.584, 11.868], [7.65, 4.376, 10.346], [0.289, 7.352, 5.277], [3.415, 0.221, 6.137], [10.396, 8.104, 9.747], [2.458, 8.409, 9.826], [9.588, 9.929, 8.141], [6.248, 6.09, 11.788], [4.532, 3.028, 10.27], [8.849, 3.032, 14.687], [7.849, 1.303, 7.891], [10.303, 8.498, 8.19], [2.657, 5.803, 8.451], [1.574, 6.013, 9.697], [7.112, 9.356, 7.509], [8.732, 4.411, 6.303], [4.313, 8.902, 7.688], [8.168, 8.371, 5.276], [0.881, 1.617, 9.361], [3.597, 9.582, 12.765], [7.674, 9.706, 9.942], [4.19, 2.051, 7.827], [7.878, 3.098, 5.811], [6.209, 1.947, 18.564], [3.902, 9.141, 17.634], [4.579, 6.276, 18.878], [3.011, 3.999, 15.554], [0.996, 4.646, 22.642], [7.325, 8.467, 15.891], [4.497, 4.647, 22.643], [0.996, 9.896, 22.643], [9.748, 2.237, 20.633], [3.377, 1.128, 16.714], [9.471, 7.075, 14.072], [7.997, 9.894, 22.642], [9.2, 5.2, 15.195], [6.876, 7.931, 10.486], [6.354, 5.145, 17.874], [4.498, 9.895, 22.643], [6.927, 2.102, 14.194], [6.248, 10.212, 20.823], [6.245, 2.239, 20.634], [9.748, 10.212, 20.822], [10.193, 3.66, 16.802], [4.438, 1.102, 19.101], [2.712, 2.074, 18.509], [2.746, 8.745, 22.214], [4.494, 7.455, 22.58], [4.452, 5.022, 13.768], [9.748, 3.495, 22.216], [9.654, 9.444, 15.492], [4.498, 6.08, 21.113], [7.999, 4.646, 22.644], [8.0, 7.453, 22.583], [4.498, 2.205, 22.59], [3.123, 7.467, 18.424], [2.747, 4.964, 20.824], [7.652, 5.178, 16.274], [5.184, 3.524, 18.099], [9.748, 4.959, 20.82], [6.248, 3.495, 22.216], [9.748, 8.744, 22.214], [7.762, 3.447, 18.428], [0.997, 7.453, 22.587], [4.499, 0.833, 21.117], [2.741, 7.491, 20.629], [4.588, 10.012, 15.126], [0.998, 2.204, 22.589], [5.134, 5.504, 16.296], [8.134, 9.95, 16.833], [9.443, 2.369, 18.558], [2.749, 2.242, 20.635], [9.222, 1.369, 16.752], [9.61, 7.126, 18.534], [2.747, 3.497, 22.218], [0.906, 1.343, 18.894], [2.375, 6.892, 16.676], [8.081, 8.959, 14.045], [6.248, 4.962, 20.825], [6.248, 7.488, 20.631], [1.474, 5.133, 16.778], [7.935, 6.167, 18.947], [1.085, 6.465, 18.911], [8.068, 0.928, 18.954], [7.998, 0.83, 21.116], [0.997, 6.082, 21.113], [10.11, 6.418, 16.674], [5.507, 3.006, 15.205], [7.997, 2.203, 22.585], [0.999, 0.832, 21.116], [2.125, 3.85, 18.126], [8.0, 6.079, 21.114], [9.75, 7.488, 20.631], [6.247, 8.745, 22.213], [2.748, 10.216, 20.826], [1.568, 8.991, 14.381], [10.347, 10.187, 11.48], [2.359, 5.075, 13.666], [0.797, 1.766, 15.159], [0.416, 7.885, 15.488], [4.917, 6.775, 13.072], [0.838, 4.473, 10.733], [6.022, 8.702, 13.234], [4.833, 2.446, 11.993], [1.704, 2.507, 10.514], [0.278, 10.549, 14.204], [2.779, 2.062, 15.02], [2.934, 7.031, 13.031], [9.233, 8.933, 18.14], [6.011, 0.368, 17.172], [0.768, 5.167, 14.858]]}, "notes_on_the_results": {"known_limit": "The melt's height was fixed by an assumed volume for each oxide, mostly near its crystal's, so the added thickness largely repeats that input, and says little about which volumes suit a glass. Also, the blank's own HfO₂ opens about two Si–O–Si bridges a cell, and leaves about four more oxygens on one Si, so a gain in bridges against the blank needn't mean that a layer makes any. "}, "run_times": ["melt and quench of 2 cells with the learned potential PET-MAD, 64 runs (160 atoms): 1,959 to 4,689 s each on 4 vCPUs (AMD EPYC, Intel Xeon).", "r²SCAN relaxation, 128 runs (160 atoms): 95 to 532 s each on 16 vCPUs (AMD EPYC, Intel Xeon).", "HSE06 single point, 4 runs (160 atoms): 400 to 609 s each on 16 vCPUs (AMD EPYC, Intel Xeon)."]}